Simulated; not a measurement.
{"formula": "Ba2CaF6", "space_group": "Immm", "property": "surface energy and band edges", "of": {"face": "(0 0 1)", "termination": "half a plane of CaF2, with 2 F at 1.92 Å beneath it as cut"}, "method": {"name": "r²SCAN on a slab, with HSE06 for the band edges that are marked so", "program": "dft", "known_error": "In our tests on ten faces, ionisation energies were on average 0.4 eV off in HSE06 and 0.8 in r²SCAN, and up to 1.1 and 1.7 too low (MgO), and seven faces' affinities 0.3 and 0.4 eV off on average, and up to 0.9 and 1.2; the surface energy is untested."}, "notes": ["The band edges are the crystal's own, and leave out the face's states in the gap.", "The cut leaves half of one plane on each side, and a face that ends in a whole plane can have very different values.", "The cut breaks 7.9 Ba–F (2.63 Å) and 7.9 Ca–F (2.38 Å) bonds per nm², for the two new faces together.", "The slab is bare and stoichiometric. A learned potential (PET-OMat) chose its cut and starting positions, from which r²SCAN relaxed it, with its middle held. A reconstruction may have been missed.", "The remaining notes are on the crystal's structure and ground state.", "The gap of a halide in r²SCAN is typically 25 to 35% too narrow, by our tests."], "caution": "Some of these results are doubtful; see the notes after them.", "structure": {"cell": {"a": 4.219, "b": 5.993, "c": 12.493}, "sites": [["Ba", "4i", 0, 0, 0.3368], ["Ca", "2a", 0, 0, 0], ["F", "4h", 0, 0.278, 0.5], ["F", "8l", 0, 0.2347, 0.1536]], "relaxed_in": "r²SCAN", "starting_structure": "a calculated one from the Alexandria database", "slab": {"atoms": 72, "thickness_A": 25.0, "surface_cell": {"a": 4.22, "b": 11.99, "gamma": 90.0}}}, "values": {"surface_energy_J_per_m2": 0.54, "ionisation_energy_eV": 7.49, "electron_affinity_eV": 0.2, "ionisation_energy_hse06_eV": 8.5, "electron_affinity_hse06_eV": -0.15, "filled_surface_states_above_valence_top_eV": 0.29, "tensile_surface_stress_averaged_over_directions_N_per_m": 0.3, "outer_atoms_move_out_from_slab_middle_A": {"Ca": -0.26, "F": -0.02}}, "ground_state": {"method": "r²SCAN", "program": "dft", "energy_above_hull_meV_per_atom": 43, "magnetic_order": "none"}, "notes_on_the_results": {"notes": ["The gap is wider than any in our tests, so the band edges may be off by more than in those.", "Another cut of this face gives 0.53 J/m²."]}, "run_times": {"this_property": ["The learned potential PET-OMat, first guess at the structure, which DFT may not use (9 atoms): 13 s on 4 vCPUs (AMD EPYC).", "The learned potential PET-OMat, screening and relaxations of candidate slabs, 3 runs (at most 128 atoms): from 57 s (1 face) to 4.4 min (14 faces) on 16 vCPUs (Intel Xeon), summing to 6.4 min.", "r²SCAN relaxation in a fixed cell, 8 runs (cell with vacuum): from 10 s (27 atoms, 12 k-points, 4 steps) to 41 s (72 atoms, 8 k-points, 4 steps) on 16 vCPUs (AMD EPYC), summing to 3.1 min.", "r²SCAN single point, 10 runs: from 7 s (9 atoms, 80 k-points) to 41 s (36 atoms, 20 k-points, cell with vacuum) on 4 vCPUs, summing to 3.3 min.", "r²SCAN single point, 6 runs (cell with vacuum): from 9 s (36 atoms, 10 k-points) to 53 s (72 atoms, 10 k-points) on 16 vCPUs, summing to 2.4 min.", "r²SCAN single point with band energies, 4 runs (cell with vacuum): from 33 s (45 atoms, 9 k-points, bands at 13 k-points) to 73 s (72 atoms, 10 k-points, bands at 21 k-points) on 16 vCPUs (AMD EPYC), summing to 3.3 min.", "r²SCAN single point with band energies (9 atoms, 48 k-points, bands at 1 k-point): 6 s on 4 vCPUs (AMD EPYC).", "HSE06 single point with band energies (9 atoms, 48 k-points, bands at 5 k-points): 9 s on 16 vCPUs (AMD EPYC).", "HSE06 single point, 4 runs (cell with vacuum): from 15 s (27 atoms, 9 k-points) to 87 s (36 atoms, 9 k-points) on 16 vCPUs, summing to 3.4 min.", "Together these used 5.2 vCPU-hours.", "These runs were for 4 cuts of its faces together."]}}